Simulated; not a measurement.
{"material": "amorphous Ag₁₈Ge₁₇Sb₁₇Se₄₈", "family": "selector and phase-change alloys", "design": {"base": "Se", "second": "Ag", "second_percent": 18, "third": "Sb", "third_percent": 17, "fourth": "Ge", "fourth_percent": 17}, "nominal_atomic_percent": {"Ag": 18.0, "Ge": 17.0, "Sb": 17.0, "Se": 48.0}, "method": "One cell of this glass, which learned potentials quenched from the melt and DFT then relaxed. One cell's values scatter about the glass's. The melts were cooled under a load, which was chosen to bring six trial glasses near their measured densities. So fast a quench leaves more disorder than a real glass has, and the composition may really crystallise or unmix. VASP then calculated the cells in r²SCAN+rVV10 at one k-point, without spin. A cell counts as relaxed if no force is over 0.15 eV/Å. A learned potential proposes how the ions follow a strain or a field, and directions in which it slides are pinned. That can leave one cell's modulus a fifth too high. The moduli are Voigt's averages, an upper bound. Neighbours are counted within 0.4 Å of the sum of their covalent radii but not across four-membered rings, and their means are over the atoms. The mean bond length averages each kind of bond's median. The formation energy is from the elements' crystals and molecules, whose runs had their own cutoff and k-meshes, with no correction. The electrons' responses are plain r²SCAN's. The spectrum is of independent electrons on a finer mesh, with the empty bands raised by HSE06's shift. Tauc's line is fitted where α is 100,000 to 400,000 per cm. The index is at 1550 nm, from that spectrum alone. The index leaves out the defects' absorption, below the Tauc gap or under 0.25 eV in r²SCAN. A nearly gapless cell's index can be a fifth from the others'.", "check_against_measurements": {"summary": "Against measurements on chalcogenide films and glasses, this method's mean error, and its root-mean-square error in a change, were: density 3% low and 4% (32 cases, and 1 with no value); Young's modulus 14% low and 20% (32 cases); index 7% high and 11% (18 cases); dielectric constant κ 4% high and 24% (8 cases, and 2 with no value); Tauc gap 22% low and 29% (27 cases). Over amorphous materials of all sorts, they were 1% high and 2% for 50 bond lengths, and 1% high and 13% for 53 coordination numbers. Between like materials the Tauc gap did no better than predicting no change. There were too few cases to judge dielectric constant κ. No formation energy or thermal conductivity was compared.", "properties": {"density": {"bar": "met", "least_change_taken_as_resolved": "10%"}, "Young's modulus": {"bar": "missed, with an error in a change of 20%, against a bar of 13% and 44% for predicting no change", "least_change_taken_as_resolved": "22%"}, "refractive index": {"bar": "missed, with an error in a change of 11%, against a bar of 3.5% and 22% for predicting no change", "least_change_taken_as_resolved": "13%"}, "mean bond length": {"bar": "missed, with an error in a change of 2.7% among films, against a bar of 2% and 22% for predicting no change", "least_change_taken_as_resolved": "4%"}, "mean coordination number": {"bar": "missed, with an error in a change of 13% (15% among films), against a bar of 10% and 69% for predicting no change", "least_change_taken_as_resolved": "17%"}}, "failed": {"Tauc gap, between like materials": "an error in a change of 29%, against a bar of 9% and 24% for predicting no change"}}, "atoms_in_the_cell": {"Ag": 19, "Ge": 17, "Sb": 17, "Se": 49}, "density_g_per_cm3": 5.717, "youngs_modulus_gpa": 25.978, "mean_coordination": 3.451, "mean_bond_length_angstrom": 2.626, "formation_energy_ev_per_atom": -0.128, "static_dielectric_constant": 21.281, "refractive_index": 3.375, "tauc_gap_ev": 1.129, "bulk_modulus_gpa": 26.266, "shear_modulus_gpa": 9.728, "electronic_dielectric_constant": 10.787, "hse06_gap_between_levels_at_gamma_ev": 1.345, "failures": [], "structure_from_the_learned_potential": {"cubic_cell_side_angstrom": 13.772, "positions_angstrom": {"Ag": [[2.475, 2.712, 11.833], [3.649, 1.051, 8.1], [9.993, 8.084, 9.817], [5.358, 11.15, 9.345], [5.197, 11.009, 12.153], [11.344, 13.149, 7.752], [13.359, 0.312, 3.535], [0.155, 2.321, 13.629], [2.742, 10.705, 3.383], [2.776, 10.766, 10.642], [13.651, 9.835, 10.043], [9.089, 12.654, 4.001], [3.465, 0.358, 13.334], [4.508, 8.81, 2.11], [4.733, 4.401, 10.971], [7.373, 1.196, 4.196], [13.647, 13.582, 6.368], [11.667, 6.279, 6.358], [4.041, 5.907, 6.549]], "Ge": [[13.709, 12.148, 13.095], [6.08, 12.269, 1.811], [12.172, 9.696, 6.364], [13.016, 11.599, 2.944], [1.783, 6.143, 0.932], [1.86, 6.834, 8.161], [8.525, 7.602, 12.107], [2.431, 13.442, 3.441], [5.471, 11.535, 5.499], [10.667, 2.942, 5.595], [11.44, 4.737, 8.621], [9.053, 4.343, 4.328], [2.108, 2.472, 5.443], [0.932, 1.141, 10.425], [7.666, 4.769, 9.382], [5.153, 7.278, 8.401], [6.131, 2.864, 5.844]], "Sb": [[6.562, 1.251, 9.711], [7.379, 9.612, 5.542], [4.356, 13.356, 10.913], [7.676, 6.991, 1.806], [8.987, 10.561, 13.623], [0.561, 3.809, 7.273], [8.286, 0.086, 6.616], [5.074, 4.818, 0.094], [1.084, 5.962, 11.363], [3.212, 8.224, 4.92], [10.63, 1.713, 1.677], [11.121, 0.426, 5.052], [8.465, 11.698, 9.67], [10.379, 13.639, 12.123], [13.199, 7.715, 3.31], [11.58, 5.106, 13.491], [7.269, 0.572, 0.664]], "Se": [[13.503, 7.191, 9.494], [2.501, 4.503, 9.693], [5.793, 12.985, 7.325], [12.869, 13.239, 11.102], [3.293, 10.677, 6.013], [2.15, 13.095, 9.335], [7.255, 13.122, 12.154], [12.667, 4.221, 5.218], [11.781, 11.867, 0.767], [2.418, 0.122, 5.92], [10.414, 8.297, 7.171], [12.39, 3.652, 1.777], [9.956, 5.483, 10.364], [4.167, 11.207, 0.954], [9.804, 6.313, 3.276], [3.225, 8.384, 9.472], [13.288, 1.716, 8.435], [0.227, 8.192, 5.833], [6.814, 9.186, 13.052], [9.851, 3.112, 7.797], [5.226, 3.029, 8.145], [3.618, 7.362, 0.075], [13.087, 4.009, 11.626], [13.201, 11.214, 7.825], [5.104, 1.928, 0.835], [5.808, 5.197, 2.53], [0.953, 10.159, 12.419], [2.434, 3.901, 0.478], [7.293, 5.011, 5.757], [10.312, 10.447, 10.953], [11.25, 10.39, 4.225], [1.491, 6.063, 3.288], [9.73, 0.31, 9.649], [8.376, 2.931, 2.484], [4.014, 3.854, 4.913], [10.126, 8.302, 0.288], [6.219, 6.583, 10.475], [7.886, 10.862, 2.578], [1.12, 0.004, 0.538], [0.661, 9.731, 2.174], [13.393, 7.024, 0.226], [7.957, 5.517, 13.454], [7.062, 3.144, 11.348], [5.749, 7.97, 4.293], [1.499, 2.001, 3.149], [6.695, 9.152, 8.102], [5.245, 13.342, 3.815], [9.204, 11.428, 7.127], [10.148, 2.348, 12.887]]}}, "structure_relaxed_by_dft": {"cubic_cell_side_angstrom": 13.889, "positions_angstrom": {"Ag": [[2.703, 2.744, 11.669], [3.892, 0.48, 7.396], [10.172, 8.287, 9.501], [5.436, 11.157, 9.38], [5.189, 11.089, 12.111], [12.138, 12.682, 9.109], [13.726, 0.063, 3.846], [13.707, 2.691, 0.12], [2.456, 10.733, 4.061], [2.648, 10.78, 10.475], [13.358, 10.244, 10.156], [8.755, 12.514, 4.012], [3.633, 0.526, 13.288], [3.952, 9.129, 1.946], [4.586, 4.632, 10.856], [6.938, 0.882, 4.318], [13.514, 13.691, 6.712], [12.633, 6.503, 7.305], [3.941, 6.078, 6.495]], "Ge": [[13.82, 12.471, 13.092], [5.985, 12.205, 1.802], [12.388, 9.736, 6.168], [13.213, 11.733, 2.818], [1.665, 6.156, 0.793], [2.156, 7.14, 8.421], [8.565, 7.568, 12.296], [2.214, 0.02, 2.499], [5.724, 11.363, 5.69], [10.938, 3.324, 5.79], [11.711, 4.754, 9.053], [9.006, 4.397, 4.612], [2.082, 2.182, 5.291], [1.216, 1.19, 10.311], [7.753, 4.639, 9.618], [5.369, 7.451, 8.394], [5.924, 2.652, 5.93]], "Sb": [[6.44, 1.333, 9.666], [7.916, 9.811, 5.776], [4.466, 13.463, 10.951], [7.559, 7.21, 2.101], [9.035, 10.573, 13.726], [0.854, 3.738, 7.103], [8.858, 0.091, 6.286], [5.082, 5.04, 0.22], [0.854, 6.017, 11.521], [4.088, 8.028, 4.434], [10.459, 1.531, 2.21], [11.341, 0.859, 4.976], [8.747, 11.807, 9.677], [10.082, 0.24, 12.354], [13.414, 7.797, 3.175], [11.271, 4.676, 13.393], [7.135, 0.555, 0.954]], "Se": [[13.767, 7.569, 9.611], [2.352, 4.819, 9.694], [6.077, 12.887, 7.463], [13.065, 0.047, 11.32], [3.736, 10.122, 6.201], [2.409, 13.177, 9.313], [7.434, 13.411, 12.436], [12.88, 4.641, 5.401], [11.962, 12.114, 0.715], [2.131, 13.703, 5.643], [10.7, 8.263, 6.918], [12.026, 3.61, 1.909], [9.967, 5.761, 10.444], [4.09, 11.435, 0.64], [9.681, 6.325, 3.428], [3.611, 8.447, 9.912], [13.526, 1.826, 8.436], [0.364, 8.319, 5.653], [6.855, 9.322, 13.018], [10.165, 3.183, 8.015], [4.841, 2.794, 8.175], [3.534, 7.41, 13.815], [13.033, 3.909, 11.51], [13.641, 11.169, 7.628], [4.971, 1.897, 1.106], [5.577, 5.516, 2.733], [0.862, 10.464, 12.4], [2.235, 3.946, 0.145], [7.254, 4.694, 6.195], [10.544, 10.43, 10.952], [11.432, 10.581, 4.082], [1.534, 6.134, 3.168], [9.905, 0.308, 9.758], [8.256, 2.803, 2.959], [3.911, 3.779, 4.991], [10.129, 8.327, 0.407], [6.343, 6.554, 10.463], [7.831, 10.766, 2.373], [1.141, 0.387, 0.219], [0.877, 9.923, 2.228], [13.388, 6.926, 0.172], [7.773, 5.607, 13.82], [6.542, 3.119, 11.543], [6.648, 7.743, 4.881], [1.188, 2.221, 3.065], [7.158, 9.194, 8.3], [5.077, 12.915, 3.927], [9.81, 11.733, 7.263], [9.572, 2.72, 12.805]]}}, "run_times": ["melt and quench on the learned potential PET-MAD-S 1.6 (with VASP's single points, to correct its pressure), 6 runs (98 to 102 atoms): 5,440 to 5,749 s each on 4 vCPUs (AMD EPYC).", "r²SCAN+rVV10 relaxation in VASP, 6 runs (98 to 102 atoms): 821 to 2,668 s each on 16 vCPUs (AMD EPYC, Intel Xeon).", "r²SCAN response to a field in VASP, 4 runs (98 to 102 atoms): 3,662 to 9,622 s each on 16 vCPUs (AMD EPYC, Intel Xeon).", "r²SCAN+rVV10 force constants in VASP, 4 runs (98 to 102 atoms): 363 to 1,640 s each on 16 vCPUs (AMD EPYC, Intel Xeon).", "r²SCAN+rVV10 elastic constants in VASP, 6 runs (98 to 102 atoms): 675 to 1,195 s each on 16 vCPUs (AMD EPYC, Intel Xeon).", "HSE06 levels in VASP, 4 runs (98 to 102 atoms): 154 to 371 s each on 16 vCPUs (AMD EPYC, Intel Xeon).", "r²SCAN optical spectrum in VASP, 4 runs (98 to 102 atoms): 366 to 922 s each on 16 vCPUs (AMD EPYC, Intel Xeon)."]}